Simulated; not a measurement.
{"film": "amorphous In–Zn oxide (In:Zn = 1:2)", "defect": "one added H", "method": "Plane-wave PAW DFT in VASP 6.6.1, with the potentials In_d, Ga_d_GW, Zn, O and H, at 450 eV, in a periodic amorphous cell of about 72 metal atoms, made self-consistent at the one k-point (¼, ¼, ¼). Each run begins with a rough one in PBEsol, which in a charged cell gives a BRMIX warning, as it starts from neutral atoms. Every run is a single point at a structure that r²SCAN relaxed in our DFT code, in a cell that a learned potential had quenched. A defect's structure is a minimum from a search about one site. It needn't be the lowest there, nor its charge the stable one. The cell has one defect for about 100 O, and a uniform background cancels any charge. Its O are matched to the perfect film's by the least movement, which also names any vacant site, and a distance from the defect is from the nearest of that site and its H. The O K edge is the absorption of X-rays by one O's 1s electron, in the dipole approximation, as the mean of three polarisations. The cell is made self-consistent, without spin, with a whole 1s electron or half of one taken from that O and from the cell, in the meta-GGA r²SCAN or LAK. With that density held, the empty levels are found at four special k-points. A line's energy is its level, plus the cost in total energy of the whole hole in the same functional, plus one constant for each method, which puts crystalline ZnO's highest peak at 537.6 eV, the median of seven published spectra, which span 1.1 eV. Lines are Gaussians, 1 eV wide at half height, and there are no vibrations or excitations of a second electron. Everything is for 528 to 548 eV. The edge is where the cross-section first reaches 0.25 Mb, the mean energy is weighted by it, and a peak is a maximum that stands out by 3% of the highest. An initial-state shift is the depth of r²SCAN's 1s level with no hole, less the mean in the perfect cell. For that, the levels of the half of the atoms that lie furthest from the defect are aligned with the perfect cell's. The O is the hydroxyl's, or at a vacancy the one within 4 Å whose level the vacancy changes most, up or down. It's compared with the O at the same site of the perfect film. A film's spectrum would be the mean over all its O. The initial-state shifts aren't corrected for the charged defect's periodic images or background. In, Ga and Zn count as bonded to O within 2.65, 2.35 and 2.5 Å, and to H within 2.45, 2.2 and 2.25, and H to O within 1.3.", "film's_making": "The film is modelled by 7 cubic, periodic and stoichiometric cells of 156 atoms, with no surface and no hydrogen of their own. A learned potential cooled each from a melt, at 10 K/ps from 1,900 to 700 K, at no pressure. 1 more of this film's cells was dropped for beginning to crystallise. r²SCAN relaxed the cells to zero pressure, though a cube keeps a shear stress of about 1 GPa, and aged them: it put a vacancy (neutral, and +2) or a proton at each O, or a hydride beside each metal atom, relaxed, undid that and relaxed again, and kept any form that was over 0.04 eV lower with no O–O or metal–metal bond. A wider search can still find lower ones. A sputtered or ALD film isn't made so, and its structure may differ.", "known_errors": "At three sites in r²SCAN with a whole hole, a 3×3×3 mesh in place of the four k-points changed the cross-section by 1% on average, and moved the edge and peaks by at most 0.1 eV, though a faint peak can come or go. No larger cell was tried, and no second code has repeated a spectrum.", "lab_check": "Six measured peaks of crystalline β-Ga₂O₃, In₂O₃ and Mg(OH)₂ were compared with our nearest ones. On the scale that we had fixed beforehand, from the highest peaks of ZnO and MgO, r²SCAN's with a whole hole were 1.0 eV off on average, or 30% of the peaks' spacing, which misses our bar of 15%. That matched different peaks of MgO, so after seeing the spectra we set the scale here on ZnO alone. On it the miss is 0.5 eV (15%) with a whole hole in either functional, which is no fresh test. Half a hole does as well on the oxides, but gives no separate first peak in the hydroxide. The heights weren't checked, and we found no measured spectrum of a film like these or of a defect.", "series": "O K edges: added H atoms in amorphous In–Zn oxide (In:Zn = 1:2)", "cell": {"name": "cell 3, site 97", "atoms_with_no_defect": "In24 Zn48 O84", "side_Å": 12.44, "film's_density_g/cm³": 6.17}, "charge": "+1", "hydrogen_is": "a hydroxyl", "atoms_within_4_Å_of_the_defect_or_described_below,_by_their_numbers_in_this_cell,_xyz_in_Å": "H 156: 0.00 0.00 0.00; O 120: -0.59 -0.76 0.07; O 127: 0.98 0.93 -1.44; Zn 30: -0.85 1.76 -1.50; Zn 42: 1.84 1.63 0.36; Zn 69: -2.40 -0.66 -1.04; Zn 28: -1.89 -1.00 1.67; In 17: 1.39 -1.09 -2.19; In 5: 0.55 -2.75 0.66; O 78: 0.55 2.29 1.71; O 149: 2.50 0.24 1.56; O 139: 2.09 -2.19 -0.62; O 111: -2.82 1.24 -1.33; In 12: 1.15 -0.29 3.15; O 119: -2.98 0.67 1.52; O 97: -0.95 -0.12 3.32; O 73: 1.59 -2.17 2.37; Zn 40: 3.25 -1.36 0.73; O 117: -3.06 -1.98 0.21; O 129: -1.18 -2.80 2.07; O 142: -0.74 -3.52 -0.80; O 74: -0.63 3.62 -1.10; In 21: -1.77 1.82 2.93; O 134: -2.30 -1.52 -2.82; O 107: -1.01 1.71 -3.46", "about_this_form": ["A wider search in r²SCAN has since found a lower form at this site and charge."], "O": "atom 120", "is": "a hydroxyl's O", "neighbours_(and_how_many_O_each_metal_has)": "Zn at 2.07 Å (5 O), Zn at 2.13 Å (4 O), In at 2.36 Å (6 O); H at 0.968 Å", "from_the_defect_Å": 0.97, "in_the_perfect_film": "Zn at 1.97 Å (4 O), Zn at 2.02 Å (4 O), Zn at 2.12 Å (5 O), In at 2.44 Å (6 O)", "moved_from_there_Å": 0.7, "initial-state_shift_in_r²SCAN_eV": 0.72, "of_which_the_change_from_the_perfect_film_eV": 0.84, "absorption_in_the_perfect_film": {"cross-section_in_Mb_at_every_0.5_eV_from_528_eV": {"r²SCAN, whole hole": "0.00 0.00 0.00 0.00 0.01 0.04 0.14 0.32 0.57 0.85 1.01 1.01 0.91 0.82 0.84 0.77 0.66 0.65 0.63 0.59 0.62 0.65 0.60 0.52 0.46 0.41 0.36 0.32 0.28 0.28 0.31 0.34 0.36 0.36 0.36 0.38 0.39 0.43 0.49 0.50 0.45", "r²SCAN, half a hole": "0.00 0.00 0.00 0.01 0.05 0.12 0.22 0.38 0.59 0.82 1.03 1.08 0.99 0.98 1.00 0.91 0.87 0.82 0.74 0.75 0.80 0.81 0.78 0.72 0.64 0.53 0.42 0.35 0.33 0.35 0.38 0.39 0.39 0.40 0.43 0.43 0.45 0.52 0.56 0.52 0.49", "LAK, whole hole": "0.00 0.00 0.00 0.00 0.01 0.05 0.16 0.35 0.63 0.91 1.03 0.96 0.85 0.77 0.80 0.73 0.62 0.62 0.60 0.57 0.60 0.64 0.58 0.50 0.45 0.40 0.35 0.31 0.28 0.27 0.30 0.34 0.36 0.36 0.36 0.38 0.38 0.42 0.47 0.49 0.45"}, "peaks_in_eV_(and_Mb)": {"r²SCAN, whole hole": "533.2 (1.03), 538.5 (0.65), 547.3 (0.51)", "r²SCAN, half a hole": "533.3 (1.09), 534.8 (1.01), 538.4 (0.82), 546.9 (0.56)", "LAK, whole hole": "533.0 (1.03), 538.5 (0.64), 547.4 (0.50)"}, "edge_eV": {"r²SCAN, whole hole": 531.33, "r²SCAN, half a hole": 531.1, "LAK, whole hole": 531.26}, "mean_energy_eV": {"r²SCAN, whole hole": 538.25, "r²SCAN, half a hole": 538.27, "LAK, whole hole": 538.21}}, "absorption_with_the_defect": {"cross-section_in_Mb_at_every_0.5_eV_from_528_eV": {"r²SCAN, whole hole": "0.00 0.00 0.00 0.00 0.00 0.00 0.00 0.01 0.05 0.12 0.24 0.40 0.61 0.85 0.96 0.95 0.91 0.90 0.98 1.02 1.01 0.87 0.75 0.79 0.79 0.72 0.67 0.58 0.50 0.48 0.43 0.37 0.38 0.40 0.37 0.38 0.40 0.42 0.40 0.35 0.32", "r²SCAN, half a hole": "0.00 0.00 0.00 0.00 0.00 0.00 0.01 0.02 0.07 0.13 0.23 0.33 0.46 0.63 0.76 0.82 0.84 0.88 0.88 0.94 1.06 1.03 1.00 1.05 1.00 0.93 0.85 0.74 0.68 0.63 0.54 0.51 0.54 0.49 0.49 0.51 0.53 0.51 0.44 0.39 0.40", "LAK, whole hole": "0.00 0.00 0.00 0.00 0.00 0.00 0.00 0.01 0.05 0.12 0.23 0.39 0.60 0.85 0.96 0.94 0.94 0.90 0.95 1.00 0.98 0.87 0.72 0.74 0.79 0.73 0.66 0.58 0.50 0.47 0.44 0.37 0.36 0.39 0.37 0.37 0.40 0.41 0.41 0.36 0.32"}, "peaks_in_eV_(and_Mb)": {"r²SCAN, whole hole": "535.2 (0.96), 537.8 (1.03), 539.7 (0.81), 546.6 (0.42)", "r²SCAN, half a hole": "538.1 (1.07), 539.5 (1.05), 543.9 (0.54), 546.1 (0.53)", "LAK, whole hole": "535.0 (0.96), 537.5 (1.00), 540.0 (0.79), 546.7 (0.42)"}, "edge_eV": {"r²SCAN, whole hole": 533.03, "r²SCAN, half a hole": 533.13, "LAK, whole hole": 533.06}, "mean_energy_eV": {"r²SCAN, whole hole": 539.28, "r²SCAN, half a hole": 539.85, "LAK, whole hole": 539.28}}, "change_from_the_perfect_film_eV": {"edge": {"r²SCAN, whole hole": 1.7, "r²SCAN, half a hole": 2.02, "LAK, whole hole": 1.79}, "mean energy": {"r²SCAN, whole hole": 1.03, "r²SCAN, half a hole": 1.58, "LAK, whole hole": 1.07}}, "run_times": ["r²SCAN ground state, with core levels and field gradients, in VASP, 2 runs (156 to 157 atoms): 632 to 751 s each on 16 vCPUs (AMD EPYC).", "r²SCAN single point with a core hole, and its absorption at that density, in VASP, 2 runs (156 to 157 atoms): 3,943 to 4,736 s each on 16 vCPUs (AMD EPYC).", "r²SCAN single point with half a core hole, and its absorption at that density, in VASP, 2 runs (156 to 157 atoms): 1,595 to 1,769 s each on 16 vCPUs (AMD EPYC).", "LAK single point with a core hole, and its absorption at that density, in VASP, 2 runs (156 to 157 atoms): 1,849 to 2,562 s each on 16 vCPUs (Intel Xeon).", "LAK ground state, with core levels and field gradients, in VASP, 2 runs (156 to 157 atoms): 844 to 1,080 s each on 16 vCPUs (AMD EPYC, Intel Xeon)."]}